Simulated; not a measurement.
{"property": "core-level binding energies and their shifts (XPS)", "surface": "bare GaAs(110)", "species": "BF3 (boron trifluoride), adsorbed whole. Its B is bonded to 1 As of the surface.", "structure_from": "r²SCAN+rVV10 in our DFT code relaxed it, after a search with a learned potential. It's the lowest structure found in which the adsorbate stays whole, and its reactions, which may lead lower, weren't searched for. In that functional it lies at -0.53 eV from the clean slab and the free adsorbate.", "series": ["Core levels after adsorption of the compounds MF3 on bare GaAs(110), changing the central atom M", "Core levels after adsorption of BF3 on the bare (110) faces of zinc-blende semiconductors, changing the compound"], "slab": "The slab was cut from the bulk crystal, with 5 atomic layers and a bare, relaxed back. The lowest 2 are held. Here its cell has 30 Ga, 30 As, B and 3 F in all, on 1.35 nm², which makes 0.74 of the added species per nm².", "definition": "A binding energy is the energy that takes one electron out of that atom's core shell, with the other electrons relaxed and the nuclei held, as in the main line of an X-ray photoelectron spectrum (XPS). It counts from the clean face's vacuum level, with the substrate's own lines held where they are on the clean face, as spectra are aligned in practice. A measured spectrum counts from the sample's Fermi level, and so lies several eV lower, so it's the distances between the lines here, the substrate's included, that compare with one. A shift is this line less the other, so that a positive one is a higher binding energy. Its initial-state part is the change in the depth of the shell's Kohn–Sham level without a hole, and its final-state part is the rest, which is negative where the hole is better screened. Satellites, multiplets and vibrations are left out.", "method": "Plane-wave PAW DFT in VASP 6.6.1, in r²SCAN, HSE06 and PBEsol, all on that one structure, with a cutoff of 450 eV, real-space projectors, Gaussian smearing of 0.05 eV, a shifted 2×2 mesh, and the Coulomb kernel cut off across the vacuum. The PAW files are Ga_d, As_GW, B and F. Each energy is the difference of two self-consistent total energies, with and without the hole (ΔSCF). The hole is spherical and has no spin, and the rest of the core is frozen. The runs have no spin. The electron leaves the slab. Our own classical correction turns the thin slab, with a hole in every cell, into a thick solid with one hole. It treats the hole as a charge in a layered dielectric (after Komsa and Pasquarello, Phys. Rev. Lett. 110, 095505, 2013), whose permittivity is the slab's own answer to a field in r²SCAN. With a hole the bands' fillings are held, with few or no empty bands, so VASP's warnings of too few bands and of their order are expected. The energy is minimised until a step gains under 3 meV, or for at most 16 steps (twice, if those still gain over 30), in PBEsol from the ground state's orbitals, and then in each other functional from the last one's. That aims at the state which grows out of the ground state, though where the hole pulls an empty level down, electrons can drift into it. HSE06 took one point of that mesh, plus r²SCAN's change from there to the whole mesh. Charges are Bader's, from critic2, and count the hole's own. They're only a rough guide to a shift, since a hole makes its atom's basin swell, and the border between two atoms of one element moves easily. So a species' gain of Bader electrons overstates what the hole draws from the slab, most of all where its atom is bonded to the surface. A bond here is a distance within about 0.4 Å of the sum of two covalent radii.", "scale": "The calculation gives only differences, so each functional is made to match one measured line of each element, which no shift depends on: B 1s at 199.98 eV in BCl3 gas (as given by Beach, 1985); F 1s at 694.31 eV in HF gas (as given by Beach, 1985); As 3d5/2 at 41.7 eV from the Fermi level in arsenic (as given by the X-Ray Data Booklet), with HSE06 made to match r²SCAN on AsH3 gas instead; Ga 2p3/2 at 1116.4 eV from the Fermi level in gallium (as given by the X-Ray Data Booklet), with HSE06 made to match r²SCAN on GaMe3 gas instead. ", "known_errors": "Our lab check was on bare and ended faces of Si, Ge, diamond and SiC, small organic molecules on Si and Ge, and bare III–V faces. r²SCAN missed 31 measured shifts between two lines of one element in one sample by 0.12 eV on average, or 25% of their mean size (HSE06 by 0.12 eV and PBEsol by 0.14 eV), and by 0.6 at most, and had the right sign in 24 of the 25 of 0.2 eV or more. It missed 6 distances between lines of unlike elements by 0.17 eV on average, or 0.06% (HSE06 by 0.16 eV and PBEsol by 0.24 eV), and by 0.3 at most. In a change of those from one species or surface to another it missed by 0.23 eV, or 25% of the changes' mean size. That met our own marks. It had no case like this one, with such a species on this sort of substrate, so these values' errors may be larger. The scale of As and Ga is set in a metallic crystal, and carries over to other materials less well. On such scales r²SCAN's binding energies of gases were off from measurements by -0.1 to +0.1 eV for Sn, -1.2 to -0.3 eV for Ti, -1.1 to -0.3 eV for Cr, +0.3 to +0.4 eV for Fe and +0.2 to +0.9 eV for Co (at most 0.3%), and no other element was tested. A distance between such a line and another element's has that error too, and shifts between like compounds should be surer. On the molecules by which we chose the PAW files, r²SCAN's shifts differed on average from those of all-electron PySCF, whose whole core relaxes, by 0.10 eV for B (3%; 5 molecules; 0.12 eV in the final-state part alone), 0.03 eV for F (3%; 8 molecules; 0.01 eV in the final-state part alone), 0.07 eV for As (3%; 3 molecules; 0.03 eV in the final-state part alone) and 0.04 eV for Ga (2%; 4 molecules; 0.29 eV in the final-state part alone). In tests on a few insulators and semiconductors, a line moved by 0.03 eV on average and 0.16 at most with the holes twice as far apart, at the same coverage (21 holes, in PBEsol); by 0.03 eV on average and 0.10 at most with a thicker slab (9 holes, in PBEsol); by 0.01 eV on average and 0.08 at most with a finer k-mesh (15 holes, in PBEsol); by 0.03 eV on average and 0.13 at most with a cutoff of 600 eV and exact projectors (9 holes, in r²SCAN). Between our thin slabs of one compound, the distance of the substrate's own lines from each other varies by up to about 0.4 eV (0.7 in SrTiO₃). No shift of a surface species from a free molecule was checked against measurements, and such a one also has the error of the face's vacuum level. The lines are for this coverage, and include the field of the species in the other cells. In three PBEsol tests outside metals, a quarter of the coverage moved a line by 0.14 to 0.37 eV, or 14 to 27% of the species' change to the vacuum level. A line also depends on its structure: bonds 0.02 Å shorter moved one molecule's Hf 4f by 0.22 eV.", "substrate": {"about": "Its own lines are of a hole on one atom near the clean slab's middle, which is only 4 Å under its outermost atoms, moved by their initial-state shifts to the mean of that element's atoms there.", "binding_energy_eV": {"Ga 2p3/2": {"r²SCAN": 1121.82, "HSE06": 1121.84, "PBEsol": 1121.66}, "As 3d5/2": {"r²SCAN": 45.7, "HSE06": 45.74, "PBEsol": 45.76}}, "electronic_permittivity_in_the_slab's_middle_in_r²SCAN": 11.9, "change_of_the_vacuum_level_from_the_clean_face's_in_r²SCAN_eV": 0.39}, "lines": [{"line": "B 1s", "atom": "B1", "which_is": "B in BF3, bonded to 3 F, and to As of the surface", "atoms_like_it_with_itself": 1, "bond_lengths_ang": {"F": [1.34, 1.38, 1.38], "surface As": [2.32]}, "height_over_the_clean_face's_outermost_heavy_atom_ang": 1.3, "binding_energy_eV": {"r²SCAN": 198.18, "HSE06": 198.06, "PBEsol": 198.07}, "shifts": [{"from": "free BF3's B bonded to 3 F", "eV": {"r²SCAN": -4.73, "HSE06": -4.8, "PBEsol": -4.68}, "initial-state_part_in_r²SCAN_eV": -0.7, "final-state_part_in_r²SCAN_eV": -4.03}], "in_r²SCAN": {"bader_charge_without_and_with_the_hole_e": [2.25, 1.82], "species'_gain_of_bader_electrons_with_the_hole": 0.79, "correction_for_the_hole's_images_already_included_eV": 2.24}}, {"line": "F 1s", "atom": "F2", "which_is": "F in BF3, bonded to B", "atoms_like_it_with_itself": 1, "bond_lengths_ang": {"B": [1.34]}, "height_over_the_clean_face's_outermost_heavy_atom_ang": 2.5, "binding_energy_eV": {"r²SCAN": 690.97, "HSE06": 690.9, "PBEsol": 690.92}, "shifts": [{"from": "free BF3's F bonded to B", "eV": {"r²SCAN": -3.84, "HSE06": -3.91, "PBEsol": -3.86}, "initial-state_part_in_r²SCAN_eV": -1.47, "final-state_part_in_r²SCAN_eV": -2.37}], "in_r²SCAN": {"bader_charge_without_and_with_the_hole_e": [-0.84, -0.01], "species'_gain_of_bader_electrons_with_the_hole": 0.37, "correction_for_the_hole's_images_already_included_eV": 2.55}}, {"line": "F 1s", "atom": "F3", "which_is": "F in BF3, bonded to B", "atoms_like_it_with_itself": 2, "bond_lengths_ang": {"B": [1.38]}, "height_over_the_clean_face's_outermost_heavy_atom_ang": 1.0, "binding_energy_eV": {"r²SCAN": 690.92, "HSE06": 690.84, "PBEsol": 690.83}, "shifts": [{"from": "free BF3's F bonded to B", "eV": {"r²SCAN": -3.88, "HSE06": -3.97, "PBEsol": -3.96}, "initial-state_part_in_r²SCAN_eV": -0.94, "final-state_part_in_r²SCAN_eV": -2.94}], "in_r²SCAN": {"bader_charge_without_and_with_the_hole_e": [-0.87, -0.06], "species'_gain_of_bader_electrons_with_the_hole": 0.33, "correction_for_the_hole's_images_already_included_eV": 2.26}}, {"line": "As 3d5/2", "atom": "As4", "which_is": "surface As bonded to 3 Ga, and to B of the species", "atoms_like_it_with_itself": 1, "bond_lengths_ang": {"Ga": [2.43, 2.43, 2.47], "species B": [2.32]}, "height_over_the_clean_face's_outermost_heavy_atom_ang": -0.2, "binding_energy_eV": {"r²SCAN": 45.82, "HSE06": 45.88, "PBEsol": 45.88}, "shifts": [{"from": "the substrate's own line", "eV": {"r²SCAN": 0.13, "HSE06": 0.15, "PBEsol": 0.12}, "initial-state_part_in_r²SCAN_eV": -0.07, "final-state_part_in_r²SCAN_eV": 0.2}], "in_r²SCAN": {"bader_charge_without_and_with_the_hole_e": [-0.68, -0.74], "correction_for_the_hole's_images_already_included_eV": 2.05}}], "agreement_of_the_functionals": {"shifts_whose_sign_they_agree_on": 4, "shifts_whose_sign_they_disagree_on": 0, "their_mean_span": "0.08 eV, or 2% of the shifts' mean size"}, "clean_face's_top_atoms'_binding_energies_in_r²SCAN_eV": ["As bonded to 3 Ga, 0.0 Å deep: 45.49"], "structure": {"about": "In Å, with z along the outward normal. The atoms with lines are numbered, and the rest of the species and the slab's nearest atoms follow.", "cell_ang": [[11.98, 0.0, 0.0], [0.0, 11.295, 0.0], [0.0, 0.0, 21.0]], "atoms": ["B1 0.00 0.00 0.00", "F2 0.01 -0.54 1.23", "F3 -1.15 0.69 -0.33", "As4 -0.01 -1.79 -1.47", "F 1.15 0.69 -0.33", "Ga 2.08 -2.93 -1.96", "Ga -2.10 -2.92 -1.96", "Ga -0.01 -0.49 -3.58", "Ga 1.95 2.65 -1.89", "Ga -1.96 2.65 -1.90", "As 1.99 0.91 -3.57", "As -2.01 0.91 -3.57", "As -0.01 3.93 -1.30"]}, "run_times": ["the ground state of a slab in VASP, in PBEsol and then r²SCAN, with its answer to a field (64 atoms): 615 s on 16 vCPUs (Intel Xeon).", "the ground state of a slab in VASP, in PBEsol and then r²SCAN and then HSE06 (64 atoms): 1,167 s on 16 vCPUs (AMD EPYC).", "a core hole of a slab in VASP, in PBEsol and then r²SCAN, 4 runs (64 atoms): 389 to 720 s each on 16 vCPUs (AMD EPYC, Intel Xeon).", "a core hole of a slab in VASP, in PBEsol and then r²SCAN and then HSE06, 4 runs (64 atoms): 730 to 1,000 s each on 16 vCPUs (AMD EPYC, Intel Xeon)."]}